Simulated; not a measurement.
{"formula": "SrGa2S4", "space_group": "Fddd", "property": "the electronic and static permittivities, Born charges and optical vibrations at Γ", "method": {"name": "the dielectric response, starting from the crystal as relaxed in PBEsol", "program": "our DFT code", "run_in": "PBEsol", "as_run": ["Our DFT code calculated the response to a field and the vibrations at Γ by perturbation theory in PBEsol, for the relaxed crystal."], "by_quantity": ["birefringence: PBEsol, of the electrons alone, at long wavelengths; in size", "refractive index: PBEsol, of the electrons alone, at long wavelengths"], "in_general": "Perturbation theory gives the electronic permittivity and, except in most magnets, the Born charges. Where it can't take the ground state's functional, another stands in. Harmonic vibrations give the ions' part. Against measurements, r²SCAN's electronic permittivity was typically 5% off (HSE06's 2%), at worst 31% high or 66% low, and the top frequency 3%. Across 120 crystals, r²SCAN's static permittivity was typically 4% off below 20, and 21% above. Our DFT code gives the electrons' response and force constants. A repeat uses VASP. Our own scripts take slopes where runs give only forces or Berry phases, impose symmetry and sum rules, find the modes, and apply Gonze and Lee's formulas."}, "notes": ["Our DFT code calculated the response to a field and the vibrations at Γ by perturbation theory in PBEsol, for the relaxed crystal."], "values": {"electronic_permittivity": 5.53, "static_permittivity": 9.4, "refractive_index": 2.351, "birefringence": 0.257, "lowest_optical_vibration_at_Γ_in_cm⁻¹": 56, "highest_vibration_at_Γ_without_the_longitudinal_shift_in_cm⁻¹": 399, "highest_vibration_at_Γ_with_the_longitudinal_shift_in_cm⁻¹": 399}, "structure": {"origin_choice": 2, "cell": {"a": 12.143, "b": 20.375, "c": 20.751}, "sites": [["Sr", "8a", 0.125, 0.125, 0.125], ["Sr", "8b", 0.125, 0.125, 0.625], ["Sr", "16g", 0.125, 0.125, 0.3732], ["Ga", "32h", 0.0855, 0.3041, 0.2498], ["Ga", "32h", 0.1239, 0.2622, 0.7506], ["S", "32h", 0.0012, 0, 0.9166], ["S", "32h", 0.0013, 0.2503, 0.6669], ["S", "32h", 0.0025, 0.3442, 0.4989], ["S", "32h", 0.0156, 0.0798, 0.7511]], "relaxed_in": "PBEsol", "starting_structure": "a calculated one from the Materials Project"}, "notes_on_the_results": {"notes": ["Electronic permittivity ε∞, with the ions held: 6.13 along a, 5.52 along b and 4.92 along c, with a mean of 5.53. Well below the gap and above the vibrations, the mean gives a refractive index of 2.351, and the birefringence is 0.257.", "Born charges in e, as means over directions, with their range over an element's sites: Sr +2.54 to +2.55, Ga +2.51 to +2.59, S −1.96 to −1.88.", "Static permittivity, with the ions free and the cell held: 10.2 along a, 9.90 along b and 8.12 along c, with a mean of 9.40. Of the 3.88 that the ions add to the mean, 0.57 comes from the vibration at 209 cm⁻¹ (kinetic energy 76% S, 14% Ga and 10% Sr) and 0.51 from that at 196 cm⁻¹ (79% S and 17% Sr). The lowest vibration that adds 0.1 or more is at 90 cm⁻¹ (43% Sr, 30% Ga and 27% S), and adds 0.12. The polar vibrations' mean frequency, weighted by what each adds and taken over inverse squares, is 174 cm⁻¹. That leaves out those under 87 cm⁻¹, which together add only 0.04.", "Optical vibrations at Γ, without the longitudinal shift, run from 56 to 399 cm⁻¹, and number 165. The lowest one's kinetic energy is 59% Ga and 38% S, and the highest one's 69% S and 31% Ga. With the field that a long polar wave brings, the polar vibrations reach 396 cm⁻¹ at most, so the highest frequency is still the 399 of one that isn't polar."]}, "run_times": {"this_calculation": ["Our DFT code, PBEsol DFPT Γ-point phonons, permittivity and Born charges with their ground state (56 atoms, 16 k-points, further k-points of its own for the field's response): 5.5 min on 16 vCPUs (AMD EPYC)."]}}